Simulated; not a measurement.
{"series": "Ru(C2H5)Cp(CO)2* + H* → RuCp(CO)2* + C2H6* (Cp is cyclopentadienyl, C5H5) on Ru(0001)", "what_changes": "the layer that covers the face", "about": "These values are gathered from the members' own records, and the series may have further members that aren't given here. A pair of members is compared in the methods that have both. The methods disagree on it if two put it in opposite orders, each by more than any stated margin, and it's otherwise too close to tell if one is within that margin. Signs are counted likewise. A percentage is null where the mean size is within the margin. Agreement between methods doesn't show that they're right.", "quantities": [{"quantity": "the top above the reactants, in eV", "methods_and_checks": ["Plane-wave PAW DFT. rev-vdW-DF2 made the structures and vibrations, from starts that learned potentials proposed, and r²SCAN+rVV10, optB88-vdW and RPBE are single points on those structures. optB88-vdW is close kin to rev-vdW-DF2, so their agreement shows little. RPBE has no dispersion, so it binds large fragments too weakly, to the slab and to each other. A star marks what is adsorbed. Energies are electronic, with no zero-point energy unless they say so. PET-MAD ran with D3 dispersion. A covered cell keeps its whole layer, and no barrier to getting through that is counted. Against 15 barriers of small molecules on Ru, Rh, Ir and NiAl, derived from measurements (three are those of functionals that match molecular beams, one of them RPBE), the mean absolute error was 0.41 eV (46% of the mean size) in rev-vdW-DF2, 0.50 (55%) in r²SCAN+rVV10, 0.35 (39%) in optB88-vdW and 0.16 (18%) in RPBE. On average rev-vdW-DF2 put the 7 from the gas 0.56 eV (77%) too low, the 5 splittings on the surface 0.29 eV (31%) too low and the 3 recombinations 0.28 eV (22%) too high. In rev-vdW-DF2, 29 differences between them of over 0.2 eV (0.87 on average) were 58% off, and 86% had the right sign. So rev-vdW-DF2 missed our pass mark (0.2 eV and 25%, with differences under 50% off and 85% right in sign). RPBE met it. Trends between faces are barely tested. No measured case had a halogen, a precursor or a large ligand, or was on Mo or a silicide. That check is of clean faces. Among spectators only two values were checked, water's binding among O on Ru and CO's barrier to burning among O on Rh (with 0.44 of a layer, against the measured 0.5), and the mean absolute error was 0.18 eV (20% of the mean size) in rev-vdW-DF2, 0.33 (37%) in r²SCAN+rVV10, 0.18 (21%) in optB88-vdW and 0.27 (30%) in RPBE. These are too few for a pass."], "members": [{"member": "none", "rev-vdW-DF2": 1.18, "r²SCAN+rVV10": 1.27, "optB88-vdW": 1.12, "RPBE": 1.14}, {"member": "H*, 16 in the cell, or 10.1 a nm²", "note": "Its own record lists doubts.", "rev-vdW-DF2": 1.15, "r²SCAN+rVV10": 1.21, "optB88-vdW": 1.17, "RPBE": 1.12}], "agreement": {"margin": 0.05, "all methods but RPBE": {"on_each_member's_sign": {"agree": 2, "disagree": 0}, "on_each_pair's_order": {"agree": 0, "disagree": 0, "too_close_to_tell": 1}}, "all methods": {"on_each_member's_sign": {"agree": 2, "disagree": 0}, "on_each_pair's_order": {"agree": 0, "disagree": 0, "too_close_to_tell": 1}}, "r²SCAN+rVV10 against rev-vdW-DF2": {"on_each_member's_sign": {"agree": 2, "disagree": 0}, "on_each_pair's_order": {"agree": 0, "disagree": 0, "too_close_to_tell": 1}, "mean_difference": 0.075, "mean_absolute_difference_as_percent_of_the_mean_size": 6.4, "mean_absolute_difference_in_changes_between_members_as_percent_of_their_mean_size": null}, "optB88-vdW against rev-vdW-DF2": {"on_each_member's_sign": {"agree": 2, "disagree": 0}, "on_each_pair's_order": {"agree": 0, "disagree": 0, "too_close_to_tell": 1}, "mean_difference": -0.02, "mean_absolute_difference_as_percent_of_the_mean_size": 3.4, "mean_absolute_difference_in_changes_between_members_as_percent_of_their_mean_size": null}, "RPBE against rev-vdW-DF2": {"on_each_member's_sign": {"agree": 2, "disagree": 0}, "on_each_pair's_order": {"agree": 0, "disagree": 0, "too_close_to_tell": 1}, "mean_difference": -0.035, "mean_absolute_difference_as_percent_of_the_mean_size": 3.0, "mean_absolute_difference_in_changes_between_members_as_percent_of_their_mean_size": null}}}]}